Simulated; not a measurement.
{"step": "In• + HF → In–F + H", "site": "a dangling bond on In, backed by two As and two O", "place": "1.0 Å into the InAs from interface 1, the upper cation-terminated (001) face of InAs under Al₂O₃", "stack": "Al₂O₃ on In-terminated InAs(001)", "series": ["a molecule that passivates one dangling bond and frees an H atom (at H100, a dangling bond on In, backed by two As and two O) in a stack of Al₂O₃ on In-terminated InAs(001), by the molecule", "the step X• + HF → X–F + H (X is the site's own atom), at the dangling bonds in a stack of Al₂O₃ on In-terminated InAs(001)"], "model": "The clean cell has 256 atoms and is 12.2 × 12.2 Å in the plane. It repeats 16 Å of InAs and 13 Å of amorphous Al₂O₃, with no vacuum. The cell is a periodic stack of 16 Å of InAs(001), at its own r²SCAN lattice in the plane, and 13 Å of amorphous Al₂O₃, of about 3.2 g/cm³. The channel's two faces have 34 In–O and 2 In–H bonds. The film has just enough oxygen to close every shell. The learned potentials NEP89 and PET-MAD melted the film and cooled it over about 140 ps, with restraints that kept the faces' chosen bonds, the layers and a small dipole, and kept it from crystallising. It was chosen from several such quenches for a clean gap and a weak field in the channel, in r²SCAN. r²SCAN made and undid 24 defects in it, to let it settle, and relaxed its atoms and its period. A real interface has many local structures, and this is only one model.", "method": "Plane-wave PAW DFT in our DFT code, with waves that fade out about a cutoff of 510 eV and end at 561, the one k-point (¼, ¼, ¼) and 0.01 eV of Gaussian smearing. A model of springs sketched routes for this step, with its possible partners and the sides from which they meet. PET-MAD and another learned potential followed those, and proposed 3 routes. The meta-GGA r²SCAN took a single point at each one's top, and relaxed the ends of the lowest 2, with all atoms free in a fixed lattice. It ran a climbing-image nudged elastic band of five inner images on 1 of them. That path dipped under an end, so it was run again from the dip. The values in the screened hybrid HSE06, the double range-separated hybrid HISS, the long-range corrected hybrid LC-ωPBE, r²SCAN+rVV10 and the GGA RPBE are single points on r²SCAN's structures. The periodic images of each stage's fitted dipole are removed by this study's own model of layered dielectrics. Every functional's start, top and end were solved with a search for lower electronic states. This is one step at one site of one model, and another mechanism can be lower. The energies have no vibrations, tunnelling or temperature.", "known_errors": "Against 10 measured activation energies of H₂'s reaction with dangling bonds and of the H's loss, with zero-point terms, HSE06 was 0.35 eV off on average (16% of their size). That missed our marks, but beat predicting no change between like cases. The others' mean misses were: HISS 0.36 eV (17%), r²SCAN 0.39 eV (18%). At the Si and Ge of a channel, its barriers counted from H₂ in the gas were on average 0.33 eV too low (21%), and its energies to free an H atom 0.48 eV too high (18%). Some of the measured barriers count from H₂ dissolved in the oxide, which could move that first error by 0.1 eV (6%) either way. Those are all in Si, SiGe, SiC or SiO₂, and no other material's, passivant's or step's energy was checked. In 162 cases drawn at random, a wider search from another seed found a top over 0.1 eV lower in r²SCAN for 11, by up to 1.05 eV (65% of its barrier). In 124 cases, VASP's r²SCAN barrier on the same structures differed by 0.01 eV on average (0.9%).", "notes": ["In r²SCAN the H that is given off ends bonded to As77, and not as a free atom.", "In r²SCAN the program warned that an end may lie above its minimum, which would make the barrier from it too low.", "In r²SCAN an atom over 5 Å away moves by over 0.4 Å between the ends, so the energies may include a change in the stack itself.", "In r²SCAN the path dips at least 0.15 eV under its start on that side of the top, so the barrier from that dip is higher.", "The hybrids' values are single points on r²SCAN's path.", "In r²SCAN another route's start, with the reactants placed otherwise, lies 0.15 eV under this one's, so the barrier from there is that much higher.", "In HSE06, HISS, LC-ωPBE, r²SCAN, r²SCAN+rVV10 and RPBE throughout the step a carrier stays in the stack's own bands, or on atoms further from the site, so the reacting atoms have another charge than the cell's, and the energies have no correction."], "conventions": "The reaction energy is the end's less the start's. Each is this route's own local minimum, with the reactants or the products side by side, and their lowest form can lie well under it. Atoms keep their numbers in the clean stack, but for added ones and the site's own H, which follow those, and z runs across the layers. Each near atom is given in one periodic image, so a bond may cross the cell's edge. An IAO charge is an atom's charge in our DFT code's intrinsic atomic orbitals.", "bonds_in_r²SCAN": {"broken": ["In72–As77", "O98–Al214", "O129–Al232", "Al179–O189", "F257–H258"], "formed": ["In72–F257", "As77–H258", "In81–O215", "In88–F257", "Al116–O129"]}, "barrier_eV": {"HSE06": 0.41, "HISS": 0.49, "LC-ωPBE": 0.47, "r²SCAN": 0.3, "r²SCAN+rVV10": 0.3, "RPBE": 0.24}, "reverse_barrier_eV": {"HSE06": 0.32, "HISS": 0.41, "LC-ωPBE": 0.48, "r²SCAN": 0.34, "r²SCAN+rVV10": 0.33, "RPBE": 0.3}, "reaction_energy_eV": {"HSE06": 0.09, "HISS": 0.07, "LC-ωPBE": -0.01, "r²SCAN": -0.04, "r²SCAN+rVV10": -0.03, "RPBE": -0.06}, "agreement_of_the_functionals": {"spread_of_the_barrier": "0.25 eV, or 61% of HSE06's barrier", "all_give_the_reaction_energy_one_sign": false}, "paths": {"r²SCAN": {"distance_along_it_angstrom": [0.0, 0.73, 1.58, 2.11, 2.88, 3.65, 4.3], "uncorrected_energy_eV": [0.0, -0.07, -0.15, -0.05, 0.3, 0.01, -0.04], "lengths_angstrom": {"In72–As77": [2.81, 2.81, 2.82, 3.04, 3.55, 3.73, 3.69], "In72–F257": [2.86, 2.85, 2.83, 2.66, 2.35, 2.28, 2.24], "As77–H258": [2.12, 2.13, 2.13, 1.98, 1.65, 1.51, 1.51], "In81–O215": [2.81, 2.58, 2.42, 2.41, 2.41, 2.42, 2.42], "In88–F257": [2.63, 2.64, 2.64, 2.71, 2.73, 2.38, 2.33], "O98–Al214": [2.25, 2.35, 2.52, 2.57, 2.58, 2.59, 2.58], "Al116–O129": [2.72, 2.16, 1.97, 1.97, 1.97, 1.97, 1.97], "O129–Al232": [2.19, 2.66, 2.88, 2.87, 2.87, 2.87, 2.87], "Al179–O189": [2.01, 2.16, 2.6, 2.61, 2.62, 2.62, 2.62], "F257–H258": [0.97, 0.97, 0.96, 0.99, 1.29, 2.07, 2.37]}}}, "hydrogen's_vibrations_in_r²SCAN": {"moving_atoms_with_all_others_held": ["H258"], "harmonic_modes_per_cm": {"start": [514, 653, 2972], "top": ["357i", 733, 1153], "end": [412, 510, 2125]}, "zero_point_energy_to_add_eV": {"barrier": {"H": -0.14, "D": -0.099}, "reverse_barrier": {"H": -0.072, "D": -0.051}, "reaction_energy": {"H": -0.068, "D": -0.048}}}, "rates": {"about": "Estimates as (kT/h) exp(−barrier/kT), with any zero-point term above, and with no entropy or tunnelling. They are for atoms that already lie as at that end, so the supply of a reactant isn't in them. A barrier under 0.15 eV has none, nor has a path with no top between its ends, or an end that is held or that lies over a dip. The isotope ratio is from the harmonic partition functions of the modes above. An error of 0.1 eV is a factor of 18 at 125 °C, and of 6 at 400 °C.", "reverse at 125 °C": {"log10_per_second": {"HSE06": 9.8, "HISS": 8.6, "LC-ωPBE": 7.8, "r²SCAN": 9.5, "r²SCAN+rVV10": 9.7, "RPBE": 10.0}, "spread_in_decades": 2.2, "rate_over_that_with_D_for_every_moving_H": 2.2}, "reverse at 400 °C": {"log10_per_second": {"HSE06": 11.3, "HISS": 10.6, "LC-ωPBE": 10.1, "r²SCAN": 11.1, "r²SCAN+rVV10": 11.2, "RPBE": 11.4}, "spread_in_decades": 1.3, "rate_over_that_with_D_for_every_moving_H": 1.8}}, "electrons_in_HSE06": {"gap of InAs, eV": 0.25, "start": {"iao_charges": {"F257": -0.43, "H258": 0.41, "In88": 0.78}, "hirshfeld_spins": {"In87": 0.06, "In81": 0.04, "In72": 0.03, "In84": 0.03}}, "top": {"iao_charges": {"F257": -0.54, "H258": 0.2, "In88": 0.81}, "hirshfeld_spins": {"In81": 0.02, "In65": 0.02, "As62": 0.02, "In72": 0.02}}, "end": {"iao_charges": {"F257": -0.59, "H258": -0.03, "In88": 0.85}, "hirshfeld_spins": {"In81": 0.02, "In65": 0.02, "In72": 0.02, "In87": 0.02}}}, "ends_in_r²SCAN": {"start": [{"atom": "F257", "bonds_angstrom": {"H258": 0.966}}, {"atom": "H258", "bonds_angstrom": {"F257": 0.966}}, {"atom": "In88", "bonds_angstrom": {"O91": 2.168, "O227": 2.333, "As79": 2.587, "As80": 2.648}, "bond_angles_degrees": [78.3, 88.8, 91.9, 123.0, 136.1, 138.0]}], "end": [{"atom": "F257", "bonds_angstrom": {"In72": 2.241, "In88": 2.327}, "bond_angles_degrees": [106.9]}, {"atom": "H258", "bonds_angstrom": {"As77": 1.515}}, {"atom": "In88", "bonds_angstrom": {"O91": 2.28, "F257": 2.327, "O227": 2.425, "As79": 2.586, "As80": 2.615}}]}, "near_atoms_in_r²SCAN_angstrom": {"start": {"H258": [-0.08, 0.69, 0.28], "F257": [-0.06, 1.64, 0.1], "As77": [-0.3, -1.41, 0.08], "In72": [1.42, -0.04, -1.66], "In87": [-2.13, 0.05, 1.7], "O99": [-1.02, 1.8, 2.49], "As80": [3.04, 1.51, -0.16], "As63": [-0.15, 1.49, -3.18], "As76": [-3.41, 1.52, -0.16], "In86": [1.03, -3.35, 1.2], "In71": [-1.74, 2.98, -1.64], "O228": [0.44, -0.67, 3.65], "In69": [-1.74, -3.02, -1.52], "In88": [1.64, 3.45, 0.98], "O126": [1.96, 1.8, 3.29], "Al200": [0.25, 2.28, 3.57], "As62": [2.89, -1.62, -3.16], "As79": [-0.26, 4.71, -0.24], "O98": [1.32, -3.3, 3.25], "O227": [0.72, 3.93, 3.07], "O91": [3.4, 4.0, 2.11], "Al151": [3.04, 3.24, 3.65], "Al214": [-0.45, -4.64, 3.63], "In70": [1.36, -6.06, -1.73], "Al188": [1.02, 5.02, 4.4], "O215": [3.79, -4.37, 3.6], "O189": [3.88, -2.59, 6.25], "In81": [4.28, 5.88, 1.64], "Al179": [2.41, -3.59, 7.19], "Al116": [5.35, -3.19, 6.9], "O129": [3.34, -3.01, 8.72], "Al232": [2.76, -1.01, 9.41]}, "top, those over 0.1 Å from the start": {"H258": [0.0, 0.0, 0.0], "F257": [0.17, 1.28, -0.09], "As77": [-0.52, -1.54, 0.3], "In72": [1.59, 0.43, -1.76], "In87": [-2.09, -0.01, 1.82], "As80": [3.24, 1.65, -0.14], "As63": [-0.19, 1.6, -3.27], "In86": [1.07, -3.33, 1.3], "O228": [0.33, -0.68, 3.69], "In88": [1.59, 3.33, 1.02], "O126": [1.87, 1.88, 3.29], "Al200": [0.15, 2.43, 3.61], "As62": [2.81, -1.54, -3.07], "O98": [1.53, -3.17, 3.3], "O227": [0.65, 4.05, 3.05], "Al214": [-0.51, -4.7, 3.72], "O215": [3.83, -4.65, 3.54], "O189": [4.09, -2.51, 5.71], "In81": [4.2, 5.96, 1.78], "Al179": [2.31, -3.75, 7.18], "Al116": [5.11, -3.26, 6.94], "O129": [3.63, -3.21, 8.23], "Al232": [2.65, -0.77, 9.39]}, "end, those over 0.1 Å from the start": {"H258": [0.17, -0.86, -0.61], "F257": [0.37, 1.38, 0.14], "As77": [-0.63, -1.71, 0.35], "In72": [1.57, 0.55, -1.56], "As80": [3.38, 1.69, -0.12], "As63": [-0.19, 1.6, -3.2], "In86": [1.1, -3.41, 1.29], "O228": [0.34, -0.69, 3.68], "In69": [-1.85, -3.16, -1.52], "In88": [1.55, 3.2, 0.98], "O126": [1.87, 1.86, 3.25], "Al200": [0.16, 2.41, 3.61], "As62": [2.75, -1.46, -2.99], "O98": [1.53, -3.19, 3.3], "O227": [0.64, 4.03, 3.07], "Al214": [-0.51, -4.71, 3.74], "O215": [3.83, -4.65, 3.53], "O189": [4.08, -2.51, 5.7], "In81": [4.18, 5.94, 1.78], "Al179": [2.31, -3.75, 7.17], "Al116": [5.11, -3.25, 6.93], "O129": [3.63, -3.21, 8.22], "Al232": [2.65, -0.77, 9.38]}}, "run_times": ["r²SCAN relaxation in our DFT code (256 atoms): 126 s on 16 vCPUs (AMD EPYC).", "r²SCAN single point with a search for lower states in our DFT code, 5 runs (256 to 257 atoms): 145 to 539 s each on 32 vCPUs (AMD EPYC, Intel Xeon).", "sketches of the reaction's routes from a model of springs: 3 s on 2 vCPUs (AMD EPYC).", "searches for saddles and their ends with a learned potential, and not DFT (257 atoms): 69 s on one shared H100.", "r²SCAN single point in our DFT code, 3 runs (257 atoms): 152 to 389 s each on 16 vCPUs (AMD EPYC, Intel Xeon).", "r²SCAN relaxation of a reaction's end in our DFT code, 7 runs (256 to 257 atoms): 342 to 1,018 s each on 16 vCPUs (AMD EPYC, Intel Xeon, Intel Xeon Platinum 8375C).", "search of the reaction's routes with the learned potential PET-MAD (257 atoms): 900 s on 16 vCPUs (AMD EPYC).", "r²SCAN elastic band in our DFT code, 2 runs (257 atoms): 1,811 to 5,290 s each on 32 vCPUs (AMD EPYC, Intel Xeon).", "r²SCAN relaxation of a reaction's end in our DFT code (255 atoms): 22 s on one H100.", "r²SCAN single point with a search for lower states in our DFT code (255 atoms): 17 s on one H100.", "HSE06 single point with a search for lower states in our DFT code, 6 runs (255 to 257 atoms): 48 to 57 s each on one H100.", "HISS single point with a search for lower states in our DFT code, 6 runs (255 to 257 atoms): 63 to 66 s each on one H100.", "RPBE single point with a search for lower states in our DFT code, 4 runs (256 to 257 atoms): 146 to 433 s each on 32 vCPUs (AMD EPYC, Intel Xeon).", "RPBE single point with a search for lower states in our DFT code, 2 runs (255 to 256 atoms): 12 to 15 s each on one H100.", "r²SCAN+rVV10 single point with a search for lower states in our DFT code, 4 runs (256 to 257 atoms): 137 to 467 s each on 32 vCPUs (AMD EPYC, Intel Xeon).", "r²SCAN+rVV10 single point with a search for lower states in our DFT code, 2 runs (255 to 256 atoms): 14 to 17 s each on one H100.", "LC-ωPBE single point with a search for lower states in our DFT code, 6 runs (255 to 257 atoms): 100 to 186 s each on one H100.", "r²SCAN displacements of hydrogen in our DFT code, 3 runs (257 atoms): 526 to 1,000 s each on 16 vCPUs (AMD EPYC, AMD EPYC 9755, Intel Xeon)."]}